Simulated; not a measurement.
{"formula": "ScTaPd6", "space_group": "P4/mmm", "property": "electric field gradients and quadrupole couplings", "method": {"name": "r²SCAN", "program": "our DFT code", "known_error": "In our tests on 74 crystals, 83 quadrupole couplings of various elements lay typically 10% from the measured ones, and within 25% four times in five, though small ones can be far off."}, "notes": ["The gradients are for atoms at rest. Vzz is the tensor's principal value of largest size. A coupling is the size of eQVzz/h, for the isotope's tabulated quadrupole moment Q (Stone, IAEA, INDC(NDS)-0833, 2021). A site's number counts its element's sites in the structure's order.", "Spin–orbit coupling is left out, which can move the gradients at and beside Ta. In our tests it moved some heavy elements' by next to nothing, and Bi's in Bi₂Se₃ by over half."], "caution": "Some of these results are doubtful; see the notes after them.", "values": {"sites": {"Sc": {"Vzz_1e21_V_per_m2": 0.35, "asymmetry": 0.0, "Vzz_axis": "along c", "isotope": "45Sc", "quadrupole_coupling_size_MHz": 1.86, "highest_NQR_line_MHz": 0.398}, "Ta": {"Vzz_1e21_V_per_m2": null}, "Pd1": {"Vzz_1e21_V_per_m2": -9.06, "asymmetry": 0.0, "isotope": "105Pd", "quadrupole_coupling_size_MHz": 145, "highest_NQR_line_MHz": 43.4}, "Pd2": {"Vzz_1e21_V_per_m2": -7.9, "asymmetry": 0.0, "isotope": "105Pd", "quadrupole_coupling_size_MHz": 126, "highest_NQR_line_MHz": 37.8}, "Pd3": {"Vzz_1e21_V_per_m2": -9.0, "asymmetry": 0.02, "isotope": "105Pd", "quadrupole_coupling_size_MHz": 144, "highest_NQR_line_MHz": 43.1}}}, "structure": {"cell": {"a": 3.945, "c": 7.918}, "sites": [["Sc", "1a", 0, 0, 0], ["Ta", "1b", 0, 0, 0.5], ["Pd", "1c", 0.5, 0.5, 0], ["Pd", "1d", 0.5, 0.5, 0.5], ["Pd", "4i", 0, 0.5, 0.2579]], "relaxed_in": "r²SCAN", "starting_structure": "a calculated one from the Alexandria database"}, "ground_state": {"method": "r²SCAN", "program": "our DFT code", "energy_above_hull_meV_per_atom": 10, "magnetic_order": "none"}, "notes_on_the_results": {"notes": ["In 10²¹ V/m², Vzz comes out as +0.14 (asymmetry 0.00) at Ta. That isn't given as a value, since it changes much with the k-points.", "The gradient at Pd1, Pd2 and Pd3 is what is left of large parts that cancel. In our repeats of gradients over 0.3 × 10²¹ V/m² that passed our other checks, our DFT code's and VASP's sizes differed by over a quarter at 3 of 36 sites of Pd and 12 of 55 of Pt.", "At Pd1, Pd2 and Pd3, a coarser mesh of k-points may change the gradient by up to a quarter, or by 0.04 × 10²¹ V/m² where it is small."]}, "run_times": {"this_property": ["Our DFT code, r²SCAN single point with electric field gradients (8 atoms, 3,150 k-points): 17 s on 16 vCPUs (AMD EPYC).", "Our DFT code, r²SCAN single point with electric field gradients (8 atoms, 1,536 k-points): 26 s on 4 vCPUs (AMD EPYC).", "Together these used 6.3 vCPU-minutes."]}}